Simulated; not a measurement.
{"formula": "Pb4Hf2Sb2O13", "space_group": "Imm2", "property": "relaxed structure and formation energy", "method": {"name": "r²SCAN", "program": "dft", "known_error": "On oxides and halides in our tests, it missed measured formation enthalpies by 0.07 eV per atom and volumes by 1% on average. Its competing phases and elements may have used any of our builds. Put on one zero, their energies agreed within 0.13 meV per atom in nine of ten, but about one magnetic run in fifty ended in another state."}, "notes": ["A learned potential took the relaxation's first steps, and DFT finished it. No distortion of lower symmetry was looked for, except any that an order of spins or orbitals brings, so the crystal may be unstable against one.", "The values with spin–orbit coupling rest on a further run, with no atom moved. All the others leave it out. In our tests on four compounds of Pb, formation energies lay 0.12 eV per atom below measured enthalpies on average without the coupling, and 0.03 below with it.", "The hull is built from a list of measured and predicted phases of these elements, in the same method. Most of those were relaxed by a learned potential and then loosely by DFT, which in a few left the potential's cell as it was.", "In our tests the cohesive energies of 22 transition metals missed by 0.4 eV per atom on average, and a compound carries its elements' errors in proportion.", "Without spin–orbit coupling, which lowers free atoms of Tl, Pb, Bi and Po, the cohesive energy is too high.", "A label such as Pb1 counts that element's sites, in the structure's order.", "The formation energy is relative to fcc Pb, hcp Hf, rhombohedral Sb and O₂ molecules.", "Our list of phases has no other structure of this formula, so none was compared.", "The relaxed crystal is itself among the listed phases, one from the Materials Project.", "The gap in r²SCAN is typically 20 to 30% too narrow, by our tests.", "With spin–orbit coupling a gap in r²SCAN is usually too narrow, so it needn't be nearer the real one than the gap without."], "structure": {"cell": {"a": 7.527, "b": 7.56, "c": 10.646}, "sites": [["Pb", "4c", 0.2468, 0, 0], ["Pb", "4d", 0, 0.2513, 0.2533], ["Hf", "4d", 0, 0.2515, 0.7524], ["Sb", "4c", 0.2507, 0, 0.5022], ["O", "2a", 0, 0, 0.1311], ["O", "2a", 0, 0, 0.435], ["O", "2a", 0, 0, 0.8356], ["O", "2b", 0, 0.5, 0.0674], ["O", "2b", 0, 0.5, 0.6779], ["O", "8e", 0.2014, 0.3127, 0.8785], ["O", "8e", 0.2039, 0.1892, 0.626]], "relaxed_in": "r²SCAN", "before_relaxation": {"source": "a calculated one from the Materials Project", "space_group": "Imm2", "cell": {"a": 7.595, "b": 7.624, "c": 10.755}, "sites": [["Pb", "4c", 0.2494, 0, 0], ["Pb", "4d", 0, 0.2508, 0.2507], ["Hf", "4d", 0, 0.2508, 0.751], ["Sb", "4c", 0.2506, 0, 0.5004], ["O", "2a", 0, 0, 0.1279], ["O", "2a", 0, 0, 0.4305], ["O", "2a", 0, 0, 0.828], ["O", "2b", 0, 0.5, 0.0687], ["O", "2b", 0, 0.5, 0.6764], ["O", "8e", 0.2002, 0.3116, 0.8768], ["O", "8e", 0.2026, 0.1908, 0.6237]]}}, "values": {"formation_energy_eV_per_atom": -2.157, "energy_above_hull_meV_per_atom": 0, "cohesive_energy_eV_per_atom": 5.3, "band_gap_eV": 1.86, "gap_is_direct": false, "least_direct_gap_eV": 2.51, "density_g_per_cm3": 8.98, "volume_Å3_per_atom": 14.42, "magnetic_order": "none", "formation_energy_with_spin_orbit_eV_per_atom": -2.091, "band_gap_with_spin_orbit_eV": 1.73, "least_direct_gap_with_spin_orbit_eV": 2.38, "dimensions_of_bonding": 3, "is_polar": true, "nearest_neighbours_Å": {"Sb–O": 1.97, "Hf–O": 2.04, "Pb–O": 2.3}, "neighbours": {"Pb1": "7 O at 2.32 to 2.73 Å", "Pb2": "7 O (1 at 2.30 and 6 at 2.65 to 2.73 Å)", "Hf": "6 O at 2.04 to 2.10 Å [HfO₆ octahedron, angles 86 to 94°]", "Sb": "6 O at 1.97 to 2.02 Å [SbO₆ octahedron, angles 86 to 94°]", "O1": "4 Pb (2 at 2.30 and 2 at 2.32 Å)", "O2 and O4": "2 Sb at 2.00 to 2.02 Å (138 to 139° apart) and 2 Pb at 2.71 to 2.73 Å", "O3 and O5": "2 Hf at 2.04 to 2.10 Å (130 to 134° apart) and 2 Pb at 2.55 to 2.69 Å", "O6 and O7": "1 Sb at 1.97 to 1.98 Å, 1 Hf at 2.08 to 2.09 Å (Sb–O–Hf 136 to 137°) and 2 Pb at 2.65 to 2.73 Å"}, "shortest_distances_of_other_pairs_Å": {"Pb–Pb": 3.72, "Pb–Hf": 3.74, "Sb–Sb": 3.75, "Hf–Hf": 3.76, "Hf–Sb": 3.76, "Pb–Sb": 3.77}, "lowest_mixture_of_other_formulas": [{"formula": "Pb14Sb10O39", "space_group": "Amm2", "share_of_atoms": 0.6, "formation_energy_eV_per_atom": -1.483, "structure_is_by_analogy": true}, {"formula": "HfO2", "space_group": "P2_1/c", "share_of_atoms": 0.286, "formation_energy_eV_per_atom": -3.802, "structure_is_from": "the Materials Project"}, {"formula": "PbO", "space_group": "P4/nmm", "share_of_atoms": 0.114, "formation_energy_eV_per_atom": -1.248, "structure_is_from": "the Materials Project"}], "energy_above_that_mixture_meV_per_atom": -38}, "notes_on_the_results": {"notes": ["Through its 7 O, Pb1 shares edges with 3 Pb, 4 Hf and 2 Sb, and corners with 3 Pb. Through its 7 O, Pb2 shares edges with 3 Pb, 2 Hf and 4 Sb, and corners with 3 Pb. Through its 6 O, Hf shares edges with 6 Pb, and corners with 2 Hf (Hf–O–Hf 130 to 134°) and 4 Sb. Through its 6 O, Sb shares edges with 6 Pb, and corners with 4 Hf and 2 Sb (Sb–O–Sb 138 to 139°).", "No moments survive from a start with parallel spins.", "The band gap is indirect, from the zone-boundary point k = (0, 0, 1) to Γ. The least direct gap lies at Γ. Here k is in the reciprocal axes of the conventional cell."]}, "run_times": {"relaxation_and_ground_state": ["The learned potential PET-MAD, first guess at the structure, which DFT may not use (21 atoms): 11 s on 4 vCPUs (AMD EPYC).", "r²SCAN single point, 3 runs (21 atoms): from 17 s (3×3×3 k-mesh) to 78 s (5×5×5 k-mesh) on 4 vCPUs (Intel Xeon), summing to 2.3 min.", "r²SCAN relaxation (21 atoms, 3×3×3 k-mesh, 5 steps): 40 s on 4 vCPUs (Intel Xeon).", "r²SCAN single point with band energies (21 atoms, 3×3×3 k-mesh, bands at 55 k-points): 21 s on 16 vCPUs (Intel Xeon).", "r²SCAN single point with band energies (21 atoms, 3×3×3 k-mesh, bands at 8 k-points): 36 s on 4 vCPUs (Intel Xeon).", "r²SCAN+SOC single point with band energies, 2 runs (21 atoms, 3×3×3 k-mesh): 21 s (with a search for the band edges over many further k-points) and 39 s (bands at 10 k-points) on 16 vCPUs (Intel Xeon).", "Together these used 37 vCPU-minutes."]}}